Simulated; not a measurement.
{"formula": "Na2VSiO4(CO3)", "space_group": "P2_1/m", "property": "Bader charges", "method": {"name": "r²SCAN+U (U = 1 eV on V), with Bader's analysis of the density", "program": "our DFT code", "known_error": "In our tests on over 100 crystals, our DFT code's and VASP's mean charges of an element differed by 0.01 e in the median, and by about 0.3 e at most, in perchlorates, where our DFT code's match a calculation with all the electrons."}, "notes": ["Sites are numbered by element in the order of the structure's list, and are given only where an element's atoms differ by 0.05 e or more.", "A Bader charge is not an oxidation state: in a salt it's usually smaller, and in an alloy it also counts how the atoms share the space.", "Our own script averages the atoms' charges, and gives any maximum of the density on a bond between two like atoms of a non-metal or metalloid to those atoms.", "The remaining notes are on the crystal's structure and ground state.", "r²SCAN+U can choose the wrong magnetic order, or give one to a crystal that really has none.", "A U can give moments to a compound with one d electron that really has none, as it does the metal SrVO₃, and VO₂, whose ions really pair."], "caution": "The crystal's structure or ground state is in some doubt; see the notes after the results.", "values": {"mean_charges_e": {"Na": 0.9, "V": 2.26, "Si": 3.32, "C": 2.38, "O": -1.39}, "charges_of_unlike_sites_e": {"O1": -1.27, "O2": -1.34, "O3": -1.42, "O4": -1.26, "O5": -1.43, "O6": -1.51}, "mean_basin_volumes_Å3": {"Na": 9.0, "V": 7.0, "Si": 2.8, "C": 3.4, "O": 16.8}}, "structure": {"cell": {"a": 5.296, "b": 6.536, "c": 8.883, "beta": 92.44}, "sites": [["Na", "4f", 0.2319, 0.001, 0.2797], ["V", "2e", 0.2029, 0.25, 0.8581], ["Si", "2e", 0.7289, 0.25, 0.0683], ["C", "2e", 0.2782, 0.25, 0.5831], ["O", "2e", 0.0541, 0.25, 0.6367], ["O", "2e", 0.3227, 0.25, 0.4469], ["O", "2e", 0.4241, 0.25, 0.0201], ["O", "2e", 0.456, 0.25, 0.6904], ["O", "2e", 0.8724, 0.25, 0.9072], ["O", "4f", 0.1984, 0.5468, 0.838]], "relaxed_in": "r²SCAN+U (U = 1 eV on V)", "starting_structure": "a calculated one from the Materials Project"}, "ground_state": {"method": "r²SCAN+U", "program": "our DFT code", "energy_above_hull_meV_per_atom": 46, "magnetic_order": "ferromagnetic", "kind_of_order_is_decided_in_this_method": false}, "notes_on_the_results": {"notes": ["The basins leave out 3% of the cell, where the density is under 0.001 electrons per bohr³.", "The remaining notes are on the crystal's structure and ground state.", "The magnetic order is undecided, since the lowest states are too close to rank with confidence."]}, "run_times": {"this_property": ["Our DFT code, r²SCAN+U single point with Bader charges (24 atoms, 140 k-points, spin-polarised): 89 s on 16 vCPUs (Intel Xeon)."]}}